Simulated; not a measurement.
{"title": "HBr breaking its H–Br bond, on bare Mo(110)", "sort": "an etchant's dissociation", "process": "chemical etching, by neutral molecules or atoms in a vacuum, with no ions, light or solvent", "equation": "the surface + HBr(g) → Br (on 3 Mo) + H (on 3 Mo)", "notation": "A star marks an atom that is bound to the rest of the solid, a dot a dangling bond, and (g) one molecule or atom in the gas.", "surface": "bare Mo(110).", "molecules": ["HBr, hydrogen bromide"], "series": [{"series": "A molecule breaks one of its bonds on a bare surface (the surface: bare Mo(110))", "what_changes": "the etchant", "here": "HBr"}, {"series": "A molecule breaks one of its bonds on a bare surface (the etchant: HBr)", "what_changes": "the surface and its site", "here": "bare Mo(110)"}], "method": {"slab": "The slab was cut from the bulk crystal, with 4 atomic layers. The lowest 2 are held at the bulk's places. For this record DFT relaxed all but the 32 held atoms of the slab's 64 (Mo₆₄), in a periodic cell of 10.89 by 10.89 Å at 109° (1.12 nm²) that is 22.5 Å high.", "dft": "Plane-wave PAW DFT, with a cutoff of 510 eV (around which the plane waves fade out), a 3×3 mesh of k-points centred on Γ, Gaussian smearing of 0.2 eV and a dipole correction. Each gas is one molecule in a box, at the same cutoff. Structures were converged on r²SCAN+rVV10's own forces, to 0.03 eV/Å unless a doubt says otherwise, by our optimiser, in which a learned potential only chooses the next point. Each energy is then a single point with a search for lower electronic states, magnetic ones included. The values in rev-vdW-DF2 and RPBE are such single points on r²SCAN+rVV10's structures, and not those methods' own minima or saddles. RPBE has no dispersion term, so can put a state that dispersion binds, as it does a large adsorbed molecule, far too high.", "search": "Paths were searched with the potential PET-MAD (PET-MAD-S 1.6, learned from r²SCAN without spin), with D3(BJ) added. From 2 choices of reacting atoms it relaxed 80 poses with the bonds half made, tried to climb from 14 of them to saddles, and drove the bonds from 10 other starts, and found 10 paths, repeats included. One of the lowest paths was then tried in DFT. A lower path, or another reaction altogether, may exist. Any barrier between the gas and the path's start wasn't searched for in DFT. Beside those counts, a second search from 32 new starts, with another learned potential, offered DFT no further path. The lowest product was sought from poses of the whole gas, and then by 375 relaxations in another learned potential, with the fragments set down at random sites or as in like cases' products. DFT relaxed 4 of the forms that those searches gave. The times that are listed leave out those searches' runs on the potentials.", "zero_point_terms": "They are harmonic, from the vibrations of 4 atoms at and around the reacting bonds, with all the others held."}, "known_errors": ["This sort of step hasn't been checked against measurements. Where 17 saddles from the same search were set against experiments, mostly for small molecules on silicon and metals, r²SCAN+rVV10's energy from the gas was off by 0.38 eV on average (70% of their mean size), and too low in 16. In a related check of 14 measured bonds of H, O, Cl and I atoms to metals, r²SCAN+rVV10 overbound by a mean 12% (28% in the four with a halogen), where RPBE erred by 5%.", "In a random 44 steps with a whole barrier, a harder search from another seed moved that by a mean 0.04 eV (3%), and lowered no highest saddle by over 0.05 eV, but in two it found only a barrier 0.3 or 0.5 eV (5 or 48%) higher. Of eight with a partial or stray path, it lowered one by 1.05 eV (75% of those barriers' mean). Of 11 with no barrier, it gave a saddle in one. ", "Energies are electronic ones, extrapolated to no smearing, with no zero-point, thermal or entropy terms and no spin–orbit coupling. They hold for this slab and coverage, and the slab's size wasn't varied for this case."], "reacting_bonds": {"mechanism_searched": "One H–Br bond parts. The halves were drawn towards open atoms of the surface, but are free to end anywhere, or to part further.", "site_and_mechanism": "with Br drawn to Mo and H to Mo", "bonds_to_break": ["Br65–H66"], "pairs_that_the_search_drew_together": ["Mo49–Br65", "Mo50–H66"]}, "outcome": "No barrier was found along this path. DFT followed it downhill to the reacted state. It starts 0.22 eV below the reactants apart, with the gas's nearest atom 3.4 Å from one of the surface's. The lowest product found is another form of Br (on 3 Mo) + H (on 3 Mo).", "values": [{"quantity": "barrier from the path's start to its end", "definition": "No saddle was found, in r²SCAN+rVV10. The other methods didn't test that.", "eV": {"r²SCAN+rVV10": 0.0}}, {"quantity": "reaction energy", "definition": "The energy of the path's end less that of the reactants apart. It's negative where the step releases energy. The product is the minimum in which this path ends, and may not be the lowest.", "eV": {"r²SCAN+rVV10": -2.9, "rev-vdW-DF2": -2.62, "RPBE": -1.98}, "agreement": "The slab's 2 methods with dispersion agree on the sign, and span 0.28 eV, or 10% of r²SCAN+rVV10's value. RPBE, without dispersion, has the same sign as r²SCAN+rVV10.", "zero_point_term_to_add_eV": {"r²SCAN+rVV10": 0.03}}, {"quantity": "reaction energy to the lowest product found", "definition": "The energy of the same bond's splitting, to the lowest product of a separate search over sites and conformers, which a learned potential proposed and DFT relaxed. No path to that product was calculated. This case's series take this value. In it Br65 is bonded to Mo49, Mo61 and Mo50; H66 is bonded to Mo51, Mo50 and Mo55.", "eV": {"r²SCAN+rVV10": -3.35, "rev-vdW-DF2": -3.06, "RPBE": -2.42}, "agreement": "The slab's 2 methods with dispersion agree on the sign, and span 0.29 eV, or 9% of r²SCAN+rVV10's value. RPBE, without dispersion, has the same sign as r²SCAN+rVV10."}], "states": {"about": "All of these are r²SCAN+rVV10's, unless a key names another method. An atom's number is its place in the cell, and a bonded neighbour is any atom within about 1.3 times the sum of the covalent radii, which at a saddle can be a mere contact. Energies count from the surface before the step, with any arriving gas far away. Stiff vibrations are the harmonic ones above 1300 cm⁻¹, of the atoms around the reacting bonds alone. Where a molecule has no bound empty level, its LUMO is a state of its box. A d band's centre is taken from 10 eV below the Fermi level to 5 eV above. The dipole is the whole cell's, and is positive where its positive end is on top.", "in_order": [{"state": "the surface before the step", "is": "a minimum", "bonded_neighbours_Å": {"Mo49": "10 Mo at 2.65 to 3.14", "Mo50": "10 Mo at 2.65 to 3.15"}, "bader_charges_e": {"Mo49": -0.07, "Mo50": -0.07}, "work_function_eV": 4.74, "d_band_centres_from_the_fermi_level_eV": {"Mo49": -0.34, "Mo50": -0.34}, "dipole_e_Å": 0.08}, {"state": "the arriving gas", "is": "a molecule of HBr", "lengths_Å": {"Br65–H66": 1.42}, "stiff_vibrations_per_cm": [2637], "bonded_neighbours_Å": {"Br65": "H66 1.42", "H66": "Br65 1.42"}, "bader_charges_e": {"Br65": -0.13, "H66": 0.13}, "homo_lumo_gap_eV": {"r²SCAN+rVV10": 6.8}}, {"state": "the path's start", "is": "no minimum, but the point from which DFT's free relaxation began, as the potential's search placed it", "energy_eV": -0.22, "lengths_Å": {"Br65–H66": 1.43, "Mo49–Br65": 4.51, "Mo50–H66": 3.43}}, {"state": "the path's end", "is": "a minimum", "energy_eV": -2.9, "lengths_Å": {"Br65–H66": 2.63, "Mo49–Br65": 2.77, "Mo50–H66": 2.0}, "stiff_vibrations_per_cm": [1451], "bonded_neighbours_Å": {"Mo49": "H66 2.02, 10 Mo at 2.66 to 3.23, Br65 2.77", "Mo50": "H66 2.00, 10 Mo at 2.68 to 3.18, Br65 2.85", "Br65": "Mo61 2.61, Mo49 2.77, Mo50 2.85", "H66": "Mo54 1.86, Mo50 2.00, Mo49 2.02"}, "bader_charges_e": {"Mo49": 0.21, "Mo50": 0.2, "Br65": -0.54, "H66": -0.47, "sum over the atoms from the gas": -1.01}, "work_function_eV": 4.64, "dipole_e_Å": 0.13, "other_bonds_since_the_reactants": "Mo49–H66, Mo50–Br65, Mo54–H66 and Mo61–Br65 formed"}]}, "structures": {"about": "Positions in Å of the reacting groups and the atoms that hold them, with the vacuum along +z. The minima and saddles are r²SCAN+rVV10's. The slab is periodic in its plane, so two bonded atoms may be printed a cell apart.", "the path's start": "Mo49 3.63 5.13 12.59; Mo50 2.73 7.70 12.59; Mo54 5.45 7.70 12.59; Mo61 0.91 5.13 12.59; Br65 2.86 6.46 16.83; H66 3.73 6.73 15.72", "the path's end": "Mo49 3.66 5.08 12.68; Mo50 2.69 7.72 12.63; Mo54 5.51 7.73 12.58; Mo61 0.86 5.13 12.59; Br65 2.05 5.95 14.76; H66 4.22 6.82 13.55"}, "run_times": ["search for the step's paths with the learned potential PET-MAD and D3(BJ) (66 atoms): 266 s on 16 vCPUs (AMD EPYC).", "starts for a second search with the learned potential PET-MAD and D3(BJ) (66 atoms): 92 s on 8 vCPUs (Intel Xeon).", "searches for saddles and their ends with a learned potential, and not DFT (66 atoms): 9 s on one shared H100.", "r²SCAN+rVV10 relaxation, with the learned potential PET-MAD choosing the steps, 5 runs (64 to 66 atoms): 82 to 223 s each on 16 vCPUs (AMD EPYC, AMD EPYC 9755, Intel Xeon 6975P-C).", "r²SCAN+rVV10 single point, with a search for lower electronic states, 7 runs (64 to 66 atoms): 422 to 1,143 s each on 16 vCPUs (AMD EPYC, AMD EPYC 9755, Intel Xeon 6975P-C).", "r²SCAN+rVV10 relaxation of a molecule in the DFT code, with the learned potential PET-MAD choosing the steps (2 atoms): 11 s on 8 vCPUs (AMD EPYC).", "r²SCAN+rVV10 single point of a molecule in the DFT code, with a search for lower electronic states (2 atoms): 13 s on 8 vCPUs (AMD EPYC).", "r²SCAN+rVV10 search for saddles and their ends in the DFT code, with the learned potential PET-MAD choosing the steps (66 atoms): 625 s on 16 vCPUs (AMD EPYC).", "rev-vdW-DF2 single point, with a search for lower electronic states, 3 runs (64 to 66 atoms): 214 to 593 s each on 16 vCPUs (AMD EPYC, Intel Xeon 6975P-C).", "RPBE single point, with a search for lower electronic states, 3 runs (64 to 66 atoms): 204 to 409 s each on 16 vCPUs (AMD EPYC, Intel Xeon 6975P-C).", "rev-vdW-DF2 single point of a molecule in the DFT code, with a search for lower electronic states (2 atoms): 11 s on 8 vCPUs (AMD EPYC).", "RPBE single point of a molecule in the DFT code, with a search for lower electronic states (2 atoms): 6 s on 8 vCPUs (AMD EPYC).", "r²SCAN+rVV10 force constants by finite differences in the DFT code, 2 runs (64 to 66 atoms): 320 to 763 s each on 16 vCPUs (AMD EPYC).", "r²SCAN+rVV10 force constants by finite differences in the DFT code (2 atoms): 19 s on 8 vCPUs (AMD EPYC)."]}